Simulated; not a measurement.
{"title": "Later ligand exchange, on amorphous SiO₂ with 4.1 OH per nm²: first Zr(NEtMe)₄ binds at O–H and loses NEtMe as HNEtMe; and in this step the grafted group loses NEtMe as HNEtMe to another O–H", "sort": "later ligand exchange", "process": "Steps of this sort occur in a precursor's half-cycle of atomic layer deposition. These molecules and this surface are one of many combinations that were calculated for comparison, and need not be a working process.", "equation": "O–H* + O–Zr(NEtMe)₃* → (O)₂Zr(NEtMe)₂* + HNEtMe", "notation": "A star marks what is bound to the surface. The atoms before a grafted atom count the surface's hydrogens that its ligands have taken, and it may be bonded to more. NEtMe is ethylmethylamido.", "surface": "amorphous SiO₂ with 4.1 OH per nm², carrying the product of O–H* + Zr(NEtMe)₄ → O–Zr(NEtMe)₃* + HNEtMe. Its Zr atom is bonded to one O of the face's own", "molecules": ["Zr(NEtMe)₄, tetrakis(ethylmethylamido)zirconium (TEMAZ)", "HNEtMe, ethylmethylamine"], "series": [{"series": "on several surfaces: first Zr(NEtMe)₄ binds at X–H and loses NEtMe as HNEtMe; and in this step the grafted group loses NEtMe as HNEtMe to another X–H", "what_changes": "the surface", "here": "amorphous SiO₂ with 4.1 OH per nm²"}, {"series": "on amorphous SiO₂ with 4.1 OH per nm²: first M(NEtMe)₄ binds at O–H and loses NEtMe as HNEtMe; and in this step the grafted group loses NEtMe as HNEtMe to another O–H", "what_changes": "the central atom M", "here": "Zr"}, {"series": "on amorphous SiO₂ with 4.1 OH per nm²: first ZrL₄ binds at O–H and loses L as HL; and in this step the grafted group loses L as HL to another O–H", "what_changes": "the ligand L", "here": "NEtMe"}, {"series": "on amorphous SiO₂ with 4.1 OH per nm²: Zr(NEtMe)₄ loses one NEtMe after another, the first as it arrives from the gas", "what_changes": "the number of ligands already lost", "here": 1}], "method": {"slab": "The slab was cut from a glass that the learned potential PET-MAD-S 1.6 quenched from the melt, and that r²SCAN+rVV10 relaxed to zero stress. Its lower part is held, and the cut bonds there are capped with H or OH. That potential chose which silanols to condense, and annealed the top, and r²SCAN+rVV10 then chose among several forms. This is one patch of 1.5 nm² of one glass, whose sites differ from each other and from other patches'. It has strained small rings, and hollows about 5 Å deep. The first exchange was kept to silanols with another Si's within 3.2 Å, so that a second is in reach. For this record DFT relaxed all but the 34 held atoms of the slab's 137 (ZrSi₂₉C₉H₃₅N₃O₆₀), in a periodic cell of 12.05 by 12.04 Å at 91° (1.45 nm²) that is 27.5 Å high.", "dft": "Plane-wave PAW DFT in our DFT code, with a cutoff of 540 eV (around which the plane waves fade out), the Γ point alone, Gaussian smearing of 0.01 eV and a dipole correction. Each gas is one molecule in a box, at the same cutoff. Structures were converged on r²SCAN+rVV10's own forces, to 0.03 eV/Å unless a doubt says otherwise, by our optimiser, in which a learned potential only chooses the next point. Each energy is then a single point with a search for lower electronic states, magnetic ones included. The values in HSE06-D3(BJ), rev-vdW-DF2, RPBE and ωB97M-V are such single points on r²SCAN+rVV10's structures, and not those methods' own minima or saddles. RPBE has no dispersion term, so can put a state that dispersion binds, as it does a large adsorbed molecule, far too high.", "search": "Paths were searched with the potential PET-MAD (PET-MAD-S 1.6, learned from r²SCAN without spin), with D3(BJ) added. From 6 choices of reacting atoms it relaxed 224 poses with the bonds half made, tried to climb from 32 of them to saddles, and drove the bonds from 20 other starts, and found 38 paths, repeats included. A second learned potential made 192 further searches for saddles. 6 of the lowest paths were then tried in DFT. The record gives one that runs downhill from the gas if there is one, and otherwise the lowest, preferring those without side reactions. Each saddle has a negative curvature in DFT, and was followed down on both sides. A lower path, or another reaction altogether, may exist.", "zero_point_terms": "They are harmonic, from the vibrations of 12 atoms at and around the reacting bonds, with all the others held. Each is for r²SCAN+rVV10's own states, and needn't suit a method whose value is between others. None is given for a value whose free molecule isn't wholly among those atoms.", "warnings": "The optimiser's points go through the program's interface for dynamics, which can warn of a trajectory's energy whenever the search jumps to an unrelated structure. A real change of electronic state at a given structure shows against its single point, and is then listed as a doubt."}, "known_errors": ["This sort of step missed our check against measurements. Against 4 measured apparent activation energies, of silanes with silica's OH and of water with Al–CH₃, with zero-point terms added, r²SCAN+rVV10 was off by 0.27 eV on average (31% of their mean size), and too low in 2. On the same structures the error was 0.26 eV (30%) in HSE06-D3(BJ), 0.28 eV (33%) in rev-vdW-DF2, 0.48 eV (56%) in RPBE. Of 5 differences over 0.3 eV between those cases, r²SCAN+rVV10 had the right sign in 3, and was off by 0.45 eV (55%) on average. One reference was measured in supercritical CO₂, and one is our slope through two measured rates. No barrier of a metal precursor, or on a nitride, was checked. As a rough test of energies, one molecule's ligand exchanges in r²SCAN+rVV10 released this share of a whole cycle's measured heat, which includes the film's condensation: 72% for Al₂O₃.", "In 97 random steps of this kind, searched with one potential, a second search with twice the tries found a path more than 0.1 eV lower, or one with no barrier, in 16, where barriers averaged 0.9 eV. Three slower ones hadn't ended, and neither search can find a mechanism that wasn't among its routes.", "On our structures, mostly of non-metals, VASP's single points repeated 133 of r²SCAN+rVV10's barriers to 0.008 eV on average (1% of their mean size), and 159 reaction energies to 0.012 eV (1%). A finer k-mesh moved such values by under 0.01 eV on average (under 1%), and by 0.17 eV at most.", "Energies are electronic ones, extrapolated to no smearing, with no zero-point, thermal or entropy terms and no spin–orbit coupling. They hold for this slab and coverage, and the slab's size wasn't varied for this case."], "doubts": ["Some of these results are doubtful; see the notes after them."], "reacting_bonds": {"site_and_mechanism": "at an OH bonded to one Si, with that group's own hydrogen", "bonds_to_form": ["H93–N104", "Zr101–O92"], "bonds_to_break": ["O92–H93"], "bonds_free_to_break_or_stay": ["Zr101–N104"]}, "outcome": "One saddle was found on the path. The path's largest rise is from the path's end to the products apart.", "values": [{"quantity": "barrier", "definition": "The energy of the saddle less that of the surface before the step. The path itself starts 0.04 eV above the latter, and no barrier between those two was calculated.", "eV": {"r²SCAN+rVV10": 0.2, "HSE06-D3(BJ)": 0.21, "rev-vdW-DF2": 0.18, "RPBE": 0.27, "ωB97M-V": 0.29}, "agreement": "The slab's 4 methods with dispersion span 0.11 eV, or 55% of r²SCAN+rVV10's value.", "zero_point_term_to_add_eV": {"r²SCAN+rVV10": -0.11}}, {"quantity": "reverse barrier", "definition": "The energy of the saddle less that of the path's end.", "eV": {"r²SCAN+rVV10": 0.95, "HSE06-D3(BJ)": 0.88, "rev-vdW-DF2": 0.85, "RPBE": 0.62, "ωB97M-V": 1.14}, "agreement": "The slab's 4 methods with dispersion span 0.29 eV, or 31% of r²SCAN+rVV10's value.", "zero_point_term_to_add_eV": {"r²SCAN+rVV10": -0.17}}, {"quantity": "largest rise", "definition": "Each method's own largest rise from one state to a later one, between the reactants and the products, among the states that it calculated. In r²SCAN+rVV10 it's from the path's end to the products apart.", "eV": {"r²SCAN+rVV10": 0.72, "HSE06-D3(BJ)": 0.61, "rev-vdW-DF2": 0.6, "RPBE": 0.27, "ωB97M-V": 0.78}, "agreement": "The slab's 4 methods with dispersion span 0.18 eV, or 25% of r²SCAN+rVV10's value."}, {"quantity": "reaction energy", "definition": "The energy of the products apart less that of the surface before the step. It's negative where the step releases energy. The surface after was relaxed from this path's end, and may not be in its lowest form.", "eV": {"r²SCAN+rVV10": -0.03, "HSE06-D3(BJ)": -0.06, "rev-vdW-DF2": -0.07, "RPBE": -0.81, "ωB97M-V": -0.07}, "agreement": "The slab's 4 methods with dispersion agree on the sign, and span 0.04 eV."}, {"quantity": "reaction energy to the lowest product found", "definition": "The same equation's energy, to the lowest product of a separate search over sites and conformers, which a learned potential proposed and DFT relaxed. No path to that product was calculated. This case's series take this value. Its route or site, before it relaxed: at an OH bonded to one Si, with that group's own hydrogen. In it O92 is bonded to Si71 and Zr101; Zr101 is bonded to N116, N128, O92, O100 and C115. It's the lower of the two in r²SCAN+rVV10, but in RPBE the product of the plain reaction energy lies lower.", "eV": {"r²SCAN+rVV10": -0.11, "HSE06-D3(BJ)": -0.14, "rev-vdW-DF2": -0.14, "RPBE": -0.76, "ωB97M-V": -0.15}, "agreement": "The slab's 4 methods with dispersion agree on the sign, and span 0.04 eV, or 36% of r²SCAN+rVV10's value. RPBE, without dispersion, has the same sign as r²SCAN+rVV10."}, {"quantity": "reaction energy before anything leaves", "definition": "The energy of the path's end less that of the surface before the step.", "eV": {"r²SCAN+rVV10": -0.75, "HSE06-D3(BJ)": -0.67, "rev-vdW-DF2": -0.67, "RPBE": -0.35, "ωB97M-V": -0.85}, "agreement": "The slab's 4 methods with dispersion agree on the sign, and span 0.18 eV, or 24% of r²SCAN+rVV10's value. RPBE, without dispersion, has the same sign as r²SCAN+rVV10.", "zero_point_term_to_add_eV": {"r²SCAN+rVV10": 0.06}}, {"quantity": "desorption energy of what leaves", "definition": "The energy of the products apart less that of the path's end. It includes the surface's relaxation afterwards, and no barrier to it was searched for.", "eV": {"r²SCAN+rVV10": 0.72, "HSE06-D3(BJ)": 0.61, "rev-vdW-DF2": 0.6, "RPBE": -0.46, "ωB97M-V": 0.78}, "agreement": "The slab's 4 methods with dispersion agree on the sign, and span 0.18 eV, or 25% of r²SCAN+rVV10's value. RPBE, without dispersion, has the opposite sign to r²SCAN+rVV10."}], "rate_constants": {"about": "log₁₀ of rates in s⁻¹ over one saddle at one site, by harmonic transition-state theory. Each takes its method's energies, and r²SCAN+rVV10's quantum vibrations of the atoms that the zero-point terms cover, with those under 50 cm⁻¹ raised to that. The spread is that of the methods with dispersion. It isn't the whole error, since tunnelling, other paths, anharmonic motion and the other atoms' entropy are left out. None is given where a barrier is too low for the theory, or from a molecule that the method binds by under 3kT. They haven't been checked against measurements, and aren't rates of growth or etching.", "tables": [{"of": "From the surface before the step over the saddle. Another stretch of the step rises by more than this barrier, so the whole step can be slower.", "rates": [{"celsius": 100, "log10_per_second": {"r²SCAN+rVV10": 11.5, "HSE06-D3(BJ)": 11.3, "rev-vdW-DF2": 11.8, "RPBE": 10.6, "ωB97M-V": 10.3}, "spread_in_decades": 1.5}, {"celsius": 200, "log10_per_second": {"r²SCAN+rVV10": 11.9, "HSE06-D3(BJ)": 11.7, "rev-vdW-DF2": 12.0, "RPBE": 11.1, "ωB97M-V": 10.9}, "spread_in_decades": 1.1}, {"celsius": 300, "log10_per_second": {"r²SCAN+rVV10": 12.1, "HSE06-D3(BJ)": 11.9, "rev-vdW-DF2": null, "RPBE": 11.4, "ωB97M-V": 11.3}}, {"celsius": 400, "log10_per_second": {"r²SCAN+rVV10": 12.2, "HSE06-D3(BJ)": 12.1, "rev-vdW-DF2": null, "RPBE": 11.7, "ωB97M-V": 11.5}}]}, {"of": "Backwards from the path's end over the saddle. The molecule can desorb instead, so this doesn't rank gases by how readily they react.", "rates": [{"celsius": 100, "log10_per_second": {"r²SCAN+rVV10": 2.4, "HSE06-D3(BJ)": 3.2, "rev-vdW-DF2": 3.7, "RPBE": null, "ωB97M-V": -0.2}, "spread_in_decades": 3.9}, {"celsius": 200, "log10_per_second": {"r²SCAN+rVV10": 4.7, "HSE06-D3(BJ)": 5.4, "rev-vdW-DF2": 5.7, "RPBE": null, "ωB97M-V": 2.7}, "spread_in_decades": 3.0}, {"celsius": 300, "log10_per_second": {"r²SCAN+rVV10": 6.2, "HSE06-D3(BJ)": 6.8, "rev-vdW-DF2": 7.1, "RPBE": null, "ωB97M-V": 4.5}, "spread_in_decades": 2.6}, {"celsius": 400, "log10_per_second": {"r²SCAN+rVV10": 7.3, "HSE06-D3(BJ)": 7.7, "rev-vdW-DF2": 8.0, "RPBE": null, "ωB97M-V": 5.8}, "spread_in_decades": 2.2}]}]}, "states": {"about": "All of these are r²SCAN+rVV10's, unless a key names another method. An atom's number is its place in the cell, and a bonded neighbour is any atom within about 1.3 times the sum of the covalent radii, which at a saddle can be a mere contact. Energies count from the surface before the step, with any arriving gas far away. An imaginary wavenumber is from DFT's curvature along a direction that the optimiser's model gave, so its size is a lower limit. Stiff vibrations are the harmonic ones above 1300 cm⁻¹, of the atoms around the reacting bonds alone. A slab's gap and edges are those of the whole thin slab at its k-points, surface states and underside included, so they aren't the material's own. Where a molecule has no bound empty level, its LUMO is a state of its box. The dipole is the whole cell's, and is positive where its positive end is on top.", "in_order": [{"state": "the surface before the step", "is": "a minimum", "energy_eV": 0.0, "lengths_Å": {"H93–N104": 3.98, "Zr101–O92": 4.03, "O92–H93": 0.99, "Zr101–N104": 2.03}, "stiff_vibrations_per_cm": [3227], "bonded_neighbours_Å": {"O92": "H93 0.99, Si71 1.60", "H93": "O92 0.99", "Zr101": "N128 2.01, N104 2.03, N116 2.07, O100 2.07, C127 2.83, C117 2.88", "N104": "C105 1.45, C103 1.46, Zr101 2.03"}, "bader_charges_e": {"O92": -1.49, "H93": 0.62, "Zr101": 2.4, "N104": -1.26}, "gap_eV": {"r²SCAN+rVV10": 3.89, "HSE06-D3(BJ)": 4.74}, "band_edges_from_the_vacuum_eV": {"r²SCAN+rVV10": {"highest_filled": -5.14, "lowest_empty": -1.26}, "HSE06-D3(BJ)": {"highest_filled": -5.76, "lowest_empty": -1.02}}, "dipole_e_Å": 0.07}, {"state": "the path's start", "is": "a minimum", "energy_eV": 0.04, "lengths_Å": {"H93–N104": 1.76, "Zr101–O92": 3.82, "O92–H93": 1.0, "Zr101–N104": 2.08}}, {"state": "the saddle", "is": "a saddle", "energy_eV": 0.2, "lengths_Å": {"H93–N104": 1.28, "Zr101–O92": 3.23, "O92–H93": 1.2, "Zr101–N104": 2.17}, "angles_deg": {"O92–H93–N104": 173, "Zr101–N104–H93": 91, "H93–O92–Zr101": 45, "N104–Zr101–O92": 50}, "imaginary_wavenumber_per_cm": 579, "stiff_vibrations_per_cm": [1412, 1511], "bonded_neighbours_Å": {"O92": "H93 1.20, Si71 1.58", "H93": "O92 1.20, N104 1.28", "Zr101": "N116 2.01, N128 2.02, N104 2.17, O100 2.02", "N104": "H93 1.28, C105 1.47, C103 1.47, Zr101 2.17"}, "bader_charges_e": {"O92": -1.55, "H93": 0.57, "Zr101": 2.42, "N104": -1.26}, "gap_eV": {"r²SCAN+rVV10": 3.8, "HSE06-D3(BJ)": 4.8}, "dipole_e_Å": 0.2}, {"state": "the path's end", "is": "a minimum", "energy_eV": -0.75, "lengths_Å": {"H93–N104": 1.02, "Zr101–O92": 2.14, "O92–H93": 2.14, "Zr101–N104": 2.43}, "stiff_vibrations_per_cm": [1474, 3442], "bonded_neighbours_Å": {"O92": "Si71 1.59, Zr101 2.14", "H93": "N104 1.02", "Zr101": "O100 2.04, O92 2.14, N116 2.05, N128 2.06, N104 2.43", "N104": "H93 1.02, C105 1.47, C103 1.49, Zr101 2.43"}, "bader_charges_e": {"O92": -1.56, "H93": 0.4, "Zr101": 2.49, "N104": -1.11}, "gap_eV": {"r²SCAN+rVV10": 3.44, "HSE06-D3(BJ)": 4.27}, "dipole_e_Å": -0.05}, {"state": "the surface after the step", "is": "a minimum", "lengths_Å": {"Zr101–O92": 2.02}, "bonded_neighbours_Å": {"O92": "Si71 1.60, Zr101 2.02", "Zr101": "N116 2.01, N128 2.01, O92 2.02, O100 2.07, C127 2.85"}, "bader_charges_e": {"O92": -1.52, "Zr101": 2.46}, "gap_eV": {"r²SCAN+rVV10": 3.88, "HSE06-D3(BJ)": 4.8}, "band_edges_from_the_vacuum_eV": {"r²SCAN+rVV10": {"highest_filled": -5.45, "lowest_empty": -1.57}, "HSE06-D3(BJ)": {"highest_filled": -6.09, "lowest_empty": -1.29}}, "dipole_e_Å": -0.1}, {"state": "the leaving gas", "is": "a molecule of C₃H₉N", "lengths_Å": {"H93–N104": 1.01}, "stiff_vibrations_per_cm": [1473, 3492], "bonded_neighbours_Å": {"H93": "N104 1.01", "N104": "H93 1.01, C105 1.45, C103 1.45"}, "bader_charges_e": {"H93": 0.33, "N104": -1.03}, "homo_lumo_gap_eV": {"r²SCAN+rVV10": 5.15, "HSE06-D3(BJ)": 5.6}}]}, "structures": {"about": "Positions in Å of the reacting groups and the atoms that hold them, with the vacuum along +z. The slab is periodic in its plane, so two bonded atoms may be printed a cell apart. The minima and saddles are r²SCAN+rVV10's.", "the path's start": "Si71 10.33 0.67 14.49; O92 11.25 0.73 15.80; H93 11.80 1.51 16.07; O100 11.21 5.32 15.82; Zr101 11.92 4.16 17.33; C102 15.25 2.99 15.35; C103 13.83 2.41 15.35; N104 13.08 2.60 16.59; C105 13.60 1.85 17.73; H106 15.23 4.06 15.53; H107 15.88 2.52 16.11; H108 15.71 2.81 14.38; H109 13.88 1.34 15.13; H110 13.25 2.87 14.55; H111 13.03 2.08 18.64; H112 13.51 0.77 17.57; H113 14.65 2.09 17.95; N116 10.34 3.43 18.35; C117 9.45 4.49 18.79; C127 14.15 5.89 17.97; N128 13.02 5.25 18.64", "the saddle": "Si71 10.33 0.76 14.56; O92 11.15 1.00 15.88; H93 12.16 1.58 16.16; O100 11.23 5.22 15.76; Zr101 11.83 3.89 17.17; C102 15.30 3.06 15.39; C103 13.99 2.30 15.31; N104 13.16 2.30 16.53; C105 13.78 1.63 17.67; H106 15.13 4.12 15.59; H107 15.97 2.66 16.15; H108 15.81 2.98 14.43; H109 14.19 1.25 15.05; H110 13.36 2.70 14.51; H111 13.08 1.60 18.51; H112 14.02 0.59 17.42; H113 14.69 2.14 18.00; N116 10.24 3.29 18.25; C117 9.43 4.41 18.72; C127 14.00 5.66 17.91; N128 12.91 4.90 18.52", "the path's end": "Si71 10.32 0.95 14.59; O92 11.22 1.42 15.82; H93 13.24 1.11 16.45; O100 11.35 4.97 15.64; Zr101 11.68 3.30 16.75; C102 15.28 3.54 15.36; C103 14.52 2.23 15.37; N104 13.72 2.00 16.60; C105 14.57 1.86 17.79; H106 14.62 4.40 15.43; H107 16.02 3.58 16.16; H108 15.83 3.62 14.42; H109 15.22 1.40 15.23; H110 13.81 2.20 14.54; H111 13.97 1.49 18.62; H112 15.40 1.17 17.61; H113 14.98 2.83 18.08; N116 9.95 3.03 17.82; C117 9.44 4.15 18.59; C127 13.50 5.29 18.08; N128 12.58 4.20 18.37"}, "notes_on_the_results": {"doubts": ["The step draws O100 and O92, which are to hold Zr101, from 4.5 to 3.6 Å apart. Its energies include any strain of that, and may be far lower at a closer pair."]}, "run_times": ["search for the lowest product with the learned potential PET-MAD and D3(BJ), 2 runs (137 to 150 atoms): 1,058 to 1,133 s each on 16 vCPUs (AMD EPYC).", "first guesses at the step's saddles with the learned potential PET-MAD and D3(BJ), 2 runs (137 to 150 atoms): 572 to 1,043 s each on 16 vCPUs (AMD EPYC, Intel Xeon).", "relaxations with a learned potential, and not DFT, 2 runs (124 to 137 atoms): 27 to 66 s each on one shared H100.", "checks of the proposed structures with the learned potential PET-MAD and D3(BJ), 3 runs (137 to 150 atoms): 91 to 324 s each on 8 vCPUs (AMD EPYC, Intel Xeon).", "r²SCAN+rVV10 relaxation in our DFT code, with the learned potential PET-MAD choosing the steps, 12 runs (101 to 137 atoms): 30 to 360 s each on 16 vCPUs (AMD EPYC, Intel Xeon).", "r²SCAN+rVV10 single point in our DFT code, with a search for lower electronic states, 15 runs (101 to 137 atoms): 40 to 1,146 s each on 16 vCPUs (AMD EPYC, AMD EPYC 9755, Intel Xeon).", "r²SCAN+rVV10 relaxation of a molecule in our DFT code, with the learned potential PET-MAD choosing the steps (49 atoms): 73 s on 16 vCPUs (AMD EPYC).", "r²SCAN+rVV10 single point of a molecule in our DFT code, with a search for lower electronic states (49 atoms): 75 s on 16 vCPUs (AMD EPYC).", "search for the step's paths with the learned potential PET-MAD and D3(BJ) (137 atoms): 6,429 s on 16 vCPUs (AMD EPYC).", "searches for saddles and their ends with a learned potential, and not DFT, 3 runs (137 atoms): 51 to 130 s each on one shared H100.", "turning groups about their bonds, with no energies: 3 s on 4 vCPUs (AMD EPYC).", "r²SCAN+rVV10 search for saddles and their ends in our DFT code, with the learned potential PET-MAD choosing the steps (137 atoms): 1,693 s on 16 vCPUs (AMD EPYC).", "r²SCAN+rVV10 relaxation of a molecule in our DFT code, with the learned potential PET-MAD choosing the steps, 2 runs (13 atoms): 31 to 33 s each on 8 vCPUs (AMD EPYC, Intel Xeon).", "r²SCAN+rVV10 single point of a molecule in our DFT code, with a search for lower electronic states, 2 runs (13 atoms): 27 to 39 s each on 8 vCPUs (AMD EPYC, Intel Xeon).", "rev-vdW-DF2 single point in our DFT code, with a search for lower electronic states, 2 runs (124 to 137 atoms): 40 to 91 s each on 16 vCPUs (AMD EPYC, Intel Xeon).", "RPBE single point in our DFT code, with a search for lower electronic states, 2 runs (124 to 137 atoms): 27 to 43 s each on 16 vCPUs (AMD EPYC).", "HSE06-D3(BJ) single point in our DFT code, with a search for lower electronic states, 2 runs (124 to 137 atoms): 15 to 16 s each on one H100.", "ωB97M-V single point in our DFT code, with a search for lower electronic states, 2 runs (124 to 137 atoms): 26 to 28 s each on one H100.", "rev-vdW-DF2 single point of a molecule in our DFT code, with a search for lower electronic states (13 atoms): 27 s on 8 vCPUs (Intel Xeon).", "RPBE single point of a molecule in our DFT code, with a search for lower electronic states (13 atoms): 16 s on 8 vCPUs (Intel Xeon).", "HSE06-D3(BJ) single point of a molecule in our DFT code, with a search for lower electronic states (13 atoms): 33 s on 8 vCPUs (Intel Xeon).", "ωB97M-V single point of a molecule in our DFT code, with a search for lower electronic states (13 atoms): 69 s on 8 vCPUs (AMD EPYC).", "rev-vdW-DF2 single points on 3 structures in our DFT code, with a search for lower electronic states (137 atoms): 356 s on 16 vCPUs (Intel Xeon).", "RPBE single points on 3 structures in our DFT code, with a search for lower electronic states (137 atoms): 88 s on 16 vCPUs (AMD EPYC).", "HSE06-D3(BJ) single points on 3 structures in our DFT code, with a search for lower electronic states (137 atoms): 41 s on one H100.", "ωB97M-V single points on 3 structures in our DFT code, with a search for lower electronic states (137 atoms): 80 s on one H100.", "r²SCAN+rVV10 force constants by finite differences in our DFT code, 4 runs (124 to 137 atoms): 420 to 867 s each on 16 vCPUs (AMD EPYC, Intel Xeon).", "r²SCAN+rVV10 force constants by finite differences in our DFT code (13 atoms): 102 s on 8 vCPUs (AMD EPYC 9755)."]}